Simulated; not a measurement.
{"material": "amorphous Hf₅₂Al₄₈ oxide", "nominal_atomic_percent": {"Al": 17.39, "Hf": 18.84, "O": 63.77}, "how_its_cells_were_made": "The learned potential PET-MAD-S 1.6 cooled 6 melts of about 101 atoms (starting temperature 4100 to 4400 K) at 90 to 97 K/ps, with its pressure corrected to DFT's, to 45% of their starting temperature, and then to 300 K in a few ps. VASP, in r²SCAN+rVV10 without spin, then relaxed each glass's atoms and volume at 0 K. Springs kept the hot anions from pairing. So fast a quench leaves more disorder than a real glass has, and the composition may really crystallise or unmix.", "cell": "Number 3 of 6. One cell's values scatter about the glass's.", "atoms_in_the_cell": {"Al": 16, "Hf": 19, "O": 62}, "structure": {"method": "A learned potential's quench, last relaxed in r²SCAN+rVV10 by our DFT code.", "cubic_cell_side_angstrom": 10.497, "positions_angstrom": {"Al": [[8.44, 1.19, 5.43], [10.48, 6.16, 7.98], [1.1, 2.7, 1.63], [4.43, 1.46, 9.83], [5.99, 3.04, 4.3], [5.58, 8.44, 1.07], [2.57, 7.54, 1.76], [9.35, 1.03, 2.36], [3.31, 9.01, 9.65], [0.46, 4.13, 5.61], [1.48, 10.1, 1.67], [4.58, 7.6, 3.87], [6.62, 6.52, 5.7], [8.4, 8.93, 5.16], [2.67, 6.54, 7.75], [3.76, 1.56, 2.54]], "Hf": [[2.93, 10.35, 7.04], [8.33, 3.55, 6.99], [0.92, 1.3, 9.17], [9.35, 4.15, 3.28], [0.77, 5.42, 0.25], [5.72, 5.04, 8.19], [6.01, 8.31, 7.94], [9.57, 9.57, 7.88], [9.51, 8.03, 2.57], [6.14, 1.11, 7.14], [7.67, 0.01, 10.33], [6.35, 10.35, 3.57], [3.48, 3.1, 7.08], [8.71, 3.45, 10.27], [3.76, 4.07, 0.57], [8.31, 6.84, 10.27], [1.37, 7.73, 4.89], [6.61, 5.51, 2.33], [3.1, 4.58, 3.93]], "O": [[9.59, 0.27, 9.48], [10.24, 10.0, 2.18], [10.03, 4.79, 6.94], [4.59, 3.9, 4.97], [6.9, 6.68, 8.88], [1.95, 1.75, 7.43], [7.17, 5.04, 6.38], [3.63, 2.87, 9.19], [4.39, 2.1, 0.97], [1.02, 10.03, 8.06], [8.58, 6.04, 3.07], [7.48, 3.86, 8.8], [5.25, 1.63, 3.5], [10.12, 4.02, 1.34], [6.23, 10.05, 1.47], [1.27, 8.06, 2.82], [8.43, 1.64, 0.9], [5.02, 9.17, 4.32], [9.54, 3.03, 5.22], [2.19, 9.33, 5.52], [7.52, 7.91, 6.27], [9.61, 7.65, 8.4], [2.47, 5.85, 1.33], [9.89, 7.94, 4.63], [4.96, 9.88, 7.37], [5.28, 6.79, 6.84], [2.15, 3.82, 5.63], [7.53, 9.57, 8.46], [7.02, 10.43, 5.56], [1.28, 6.67, 6.61], [10.12, 6.88, 1.02], [3.66, 5.11, 7.62], [4.28, 7.82, 2.11], [10.15, 2.81, 9.05], [7.84, 8.87, 3.47], [2.6, 3.0, 2.68], [9.46, 10.17, 5.91], [5.02, 8.59, 9.92], [4.19, 1.35, 6.28], [5.96, 6.52, 4.08], [3.12, 6.64, 4.27], [0.56, 4.99, 4.04], [3.12, 8.2, 8.12], [2.84, 0.14, 2.58], [4.7, 4.66, 2.39], [3.23, 0.24, 9.32], [6.08, 1.06, 9.33], [6.71, 7.15, 1.2], [7.73, 4.95, 0.73], [8.44, 8.77, 0.49], [5.52, 3.11, 7.51], [1.79, 3.64, 0.25], [8.2, 1.0, 3.64], [7.01, 2.45, 5.58], [9.6, 5.35, 9.48], [5.0, 5.13, 10.05], [1.5, 6.08, 9.01], [10.45, 2.26, 2.89], [1.19, 1.14, 0.71], [2.21, 8.79, 0.53], [7.28, 3.8, 3.32], [8.28, 1.52, 7.29]]}}, "density": {"method": "The volume that VASP's r²SCAN+rVV10 gave after the learned potential's quench.", "known_error": "It was 4% from the measured density (root mean square) in 45 oxide glasses and dense films.", "g_per_cm3": 6.91}, "thermal_conductivity": {"method": "Calculated by the harmonic theory of Allen and Feldman, in r²SCAN+rVV10 without spin, by our plane-wave PAW DFT code. That relaxed the cell's atoms again at its volume, to 0.003 eV/Å, and found its force constants by perturbation theory, at 500 eV and Γ. They were interpolated to 4×4×4 wavevectors, with the long-ranged forces of the Born charges. A mode's diffusivity sums its couplings to the others by the heat flux, and we gave that sum's delta function a Gaussian's standard deviation of 1.3 meV, which is four spacings of the lower half of the modes. The modes have Bose–Einstein statistics, and the structure is frozen at every temperature. Anharmonicity, the long free paths of sound waves, any electrons' heat and a film's interfaces are left out.", "known_error": "It usually reads low, and it failed its check on films. For about 55 bulk oxide glasses at room temperature, it gave a median 0.8 of the measured value, and 0.65 to 1.1 for eight in ten. About a quarter of those were measured as diffusivities, which we multiplied by our own heat capacities. For 19 oxide and nitride films the median was 0.8 too, but that range was 0.5 to 1.6, and it predicted the changes between one laboratory's films no better than assuming none. In–Zn and In–Ga–Zn oxides read 0.45 to 0.75, and no oxide of Hf or Zr could be checked. Other temperatures are nearly unchecked, and the cold values can be much lower still, as Si₃N₄'s was at 100 K.", "at_300_k_w_per_m_k": 0.84, "along_x_y_and_z_at_300_k_w_per_m_k": [0.865, 0.892, 0.763], "by_temperature_w_per_m_k": {"100 K": 0.374, "150 K": 0.538, "200 K": 0.668, "250 K": 0.767, "300 K": 0.84, "400 K": 0.935, "500 K": 0.99, "600 K": 1.02}}, "dielectric_response": {"method": "Perturbation theory in r²SCAN+rVV10 by our DFT code, on a shifted 2×2×2 mesh, with the ions' part from the harmonic modes at Γ. One soft mode can dominate that part in a cell.", "known_error": "These weren't themselves checked against measurements. In 356 oxide cells both constants were a median 2% above those of a method in VASP, whose static constant erred by about 25% against measured oxides. That one was 1.6 to 1.8 times too high for five of nine films with much La or Zr, and only 0.4 to 0.6 of the four highest measured constants, those of Nb₂O₅, SrTa₂O₆, LaLuO₃ and a bismuth borate.", "electronic_dielectric_constant": 3.68, "static_dielectric_constant": 14.4, "mean_born_charges_e": {"Al": 2.87, "Hf": 4.82, "O": -2.22}}, "run_times": ["r²SCAN+rVV10 relaxation, perturbation theory with a field and Allen–Feldman sums in our DFT code (97 atoms): 580 s on 16 vCPUs (AMD EPYC)."]}